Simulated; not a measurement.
{"formula": "Ca6HfO8", "space_group": "Fm-3m", "property": "point defect", "of": {"defect": "Nb on Hf's site"}, "method": {"name": "HSE06 supercell at one k-point, with the atoms held where r²SCAN left them after a search in PBEsol, and corrected for its size", "program": "VASP 6.6.1, with our DFT code for the band gap and the permittivities, and pydefect 0.10.1 for the correction", "known_error": "Twenty donors' levels were 0.13 eV from measured ones on average, but the eight deeper than 0.1 eV were 0.3 off and the worst 1.2."}, "notes": ["Each charge's spin was chosen at a k-point that splits degenerate levels, and in PBEsol unless another came close there, so a higher one may be the true one. Only the nearest neighbours are listed, so longer bonds may be left out.", "The remaining notes are on the crystal's structure and ground state.", "The gap in r²SCAN is typically 20 to 30% too narrow, by our tests."], "caution": "Some of these results are doubtful; see the notes after them.", "values": {"host_band_gap_eV": 5.85, "stable_charges": [1, 0, -1, -2], "transition_levels": [{"charges": "+1/0", "above_valence_band_eV": 4.31, "below_conduction_band_eV": 1.54}, {"charges": "0/-1", "above_valence_band_eV": 5.04, "below_conduction_band_eV": 0.8}, {"charges": "-1/-2", "above_valence_band_eV": 5.58, "below_conduction_band_eV": 0.27}]}, "structure": {"cell": {"a": 9.529}, "sites": [["Ca", "24d", 0, 0.25, 0.25], ["Hf", "4a", 0, 0, 0], ["O", "8c", 0.25, 0.25, 0.25], ["O", "24e", 0.2202, 0, 0]], "relaxed_in": "r²SCAN", "starting_structure": "a calculated one from the Materials Project"}, "ground_state": {"method": "r²SCAN", "program": "our DFT code", "energy_above_hull_meV_per_atom": 12, "magnetic_order": "none"}, "notes_on_the_results": {"notes": ["Charges from +1 to −3 were calculated, in a supercell of 60 atoms whose images lie 9.5 Å apart. There, at one mean-value k-point, away from Γ, VASP relaxed 18 defect structures with PBEsol, and then, with r²SCAN, the best at each charge that the defect held. A relaxation stops, often at its first step in the second functional, once it is predicted to gain under 4 meV more in the first or 8 meV in the second, and that gain is counted. One that runs out of steps may have up to 50 meV left. The size correction (after Kumagai and Oba) uses a static permittivity of 12.4.", "VASP then ran HSE06 on four of the defect's structures and on the perfect cell, with the atoms held. Those are the states that were stable in r²SCAN or might become so, with any other spin that lay lowest in PBEsol but that neither of the two could hold, and the hybrid hasn't tested any other charge. The valence-band top is the perfect cell's highest level, moved by r²SCAN's step from its k-point to the true top, and the gap of 5.8 eV is HSE06's by our DFT code. These values leave out spin–orbit coupling, which narrows the ground state's gap by 0.04 eV.", "As the Fermi level rises through the gap, the defect's charge goes from +1 to 0, then −1, then −2. (+1/0) lies 4.31 eV above the valence-band top and 1.54 eV below the conduction-band bottom. (0/−1) lies 5.04 eV above the valence-band top and 0.80 eV below the conduction-band bottom. (−1/−2) lies 5.58 eV above the valence-band top and 0.27 eV below the conduction-band bottom.", "Counting from the valence-band top, the study from r²SCAN's energies, in the same gap, has (+1/0) at 4.38 eV; (0/−1) at 4.98 eV; (−1/−2) at 5.41 eV.", "At a charge of +1, it has 6 O at 2.03 Å, where Hf had 6 O at 2.10 Å. At a charge of 0, with one unpaired electron and 85% of the atoms' spin on one Nb, it has 6 O at 2.04 to 2.15 Å, where Hf had 6 O at 2.10 Å. At a charge of −1, with two unpaired electrons and 89% of the atoms' spin on one Nb, it has 6 O at 2.15 to 2.26 Å, where Hf had 6 O at 2.10 Å. At a charge of −2, with three unpaired electrons and 87% of the atoms' spin on one Nb, it has 6 O at 2.28 Å, where Hf had 6 O at 2.10 Å.", "Where Nb has a partly filled d or f shell, its levels are less sure, since its structures and spins come from semilocal functionals, and a hybrid too can misplace such a shell. That near the conduction-band bottom, and at so high a charge, (−1/−2) may not lie in the gap at all, given the error of the correction for the cell's size.", "HSE06 often makes so wide a gap too narrow, by a few tenths of an eV or, in the widest, by over 2 eV, so levels may lie further from one edge or both than is given, and one just inside the true gap may be missed."]}, "run_times": {"this_property": ["Our DFT code, r²SCAN single point (15 atoms, 4×4×4 k-mesh): 7 s on 4 vCPUs (AMD EPYC).", "Our DFT code, HSE06 single point (15 atoms, 3×3×3 k-mesh): 24 s on 16 vCPUs (AMD EPYC).", "Our DFT code, r²SCAN single point with band energies (15 atoms, 5×5×5 k-mesh, bands at 4 k-points): 7 s on 4 vCPUs (AMD EPYC).", "Our DFT code, r²SCAN DFPT Γ-point phonons, permittivity and Born charges with their ground state (15 atoms, 4×4×4 k-mesh, further k-points of its own for the field's response): 23 s on 16 vCPUs (AMD EPYC).", "pydefect, finite-size charge corrections, 24 runs: 2 to 3 s each on 4 vCPUs (AMD EPYC), summing to 64 s.", "Its runs, timed or not, include those on the perfect crystal, and the semilocal search for the defect's structures."]}}